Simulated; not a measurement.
{"formula": "Sr2ZnBi2", "space_group": "Ibam", "property": "surface energy and work function", "of": {"face": "(1 1 0)", "termination": "Sr, with Bi at 0.57 Å beneath it as cut"}, "method": {"name": "r²SCAN+rVV10 on a slab", "program": "dft", "known_error": "In our r²SCAN tests, work functions were 0.2 eV too low on average and up to 0.7 (37 faces of 16 crystals), and five elements' mean surface energies within 21% of measurement; compounds' are untested."}, "notes": ["The surface stress is rough: in our test on one face of a metal, it went from 0.8 to 1.9 N/m with the mesh and the thickness.", "The cut breaks 11.3 Sr–Bi (3.40 to 3.43 Å) bonds per nm², for the two new faces together.", "The slab is bare and stoichiometric. A learned potential (PET-OMat) chose its cut and starting positions, from which r²SCAN+rVV10 relaxed it. A reconstruction may have been missed, and no other thickness was tried.", "The values leave out spin–orbit coupling."], "caution": "Some of these results are doubtful; see the notes after them.", "structure": {"cell": {"a": 7, "b": 13.772, "c": 6.87}, "sites": [["Sr", "8j", 0.2066, 0.3654, 0], ["Zn", "4a", 0, 0, 0.25], ["Bi", "8j", 0.2179, 0.1184, 0]], "relaxed_in": "r²SCAN+rVV10", "starting_structure": "a guess, made by putting other elements into another crystal's structure, and relaxing or resizing it with learned potentials", "slab": {"atoms": 20, "thickness_A": 12.5, "surface_cell": {"a": 6.87, "b": 8.45, "gamma": 66.0}}}, "values": {"surface_energy_J_per_m2": 0.64, "work_function_eV": null, "tensile_surface_stress_averaged_over_directions_N_per_m": 0.2, "outer_atoms_move_out_from_slab_middle_A": {"Sr": -0.22}}, "ground_state": {"method": "r²SCAN+rVV10", "program": "dft", "energy_above_hull_meV_per_atom": 0, "magnetic_order": "none"}, "notes_on_the_results": {"notes": ["The crystal has next to no gap, but the slab has one of 0.37 eV, and its Fermi level is taken at the middle of that. So its levels are unreliable, and aren't given as values.", "The remaining notes are on the crystal's structure and ground state.", "The ground state's bands, in r²SCAN+rVV10, touch or overlap only slightly, and that functional can close a real gap.", "Spin–orbit coupling takes the ground state's density of states at the Fermi level from 0.03 to 0.10 per eV per atom."]}, "run_times": {"this_property": ["The learned potential PET-OMat, first guess at the structure, which DFT may not use (10 atoms): 12 s on 4 vCPUs (Intel Xeon).", "The learned potential PET-OMat, screening and relaxations of candidate slabs, 3 runs (at most 112 atoms): from 31 s (1 face) to 2.9 min (14 faces) on 16 vCPUs (AMD EPYC), summing to 4.1 min.", "r²SCAN+rVV10 relaxation in a fixed cell, 3 runs (cell with vacuum, 4 steps): from 48 s (20 atoms, 36 k-points) to 64 s (30 atoms, 30 k-points) on 16 vCPUs (Intel Xeon), summing to 2.8 min.", "r²SCAN+rVV10 single point, 6 runs: from 41 s (20 atoms, 64 k-points, cell with vacuum) to 97 s (30 atoms, 56 k-points, cell with vacuum) on 16 vCPUs (Intel Xeon), summing to 5.7 min.", "r²SCAN+rVV10 single point with band energies, 3 runs (cell with vacuum): from 41 s (20 atoms, 64 k-points, bands at 13 k-points) to 1.9 min (30 atoms, 56 k-points, bands at 20 k-points) on 16 vCPUs (Intel Xeon), summing to 3.5 min.", "Together these used 4.3 vCPU-hours.", "These runs were for 3 cuts of its faces together."]}}